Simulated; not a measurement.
{"formula": "La3Ga5TaO14", "space_group": "P321", "property": "surface energy and work function", "of": {"face": "(1 0 -1 1)", "terminations": ["half a plane of O, with Ga at 0.21 Å beneath it as cut", "half a plane of O, with La at 0.13 Å beneath it as cut"]}, "method": {"name": "r²SCAN on a slab", "program": "dft", "known_error": "In our r²SCAN tests, work functions were 0.2 eV too low on average and up to 0.7 (37 faces of 16 crystals), and five elements' mean surface energies within 21% of measurement; compounds' are untested."}, "notes": ["The surface stress is rough: in our test on one face of a metal, it went from 0.8 to 1.9 N/m with the mesh and the thickness.", "The cut leaves half of one plane on each side, and a face that ends in a whole plane can have very different values.", "The slab's two sides differ, so its energy and stress are their means, and any pair of numbers is in the order of the terminations.", "The slab is bare and stoichiometric. A learned potential (PET-OMat) chose its cut and starting positions, from which r²SCAN relaxed it, with its middle held. A reconstruction may have been missed, and no other thickness was tried.", "The values leave out spin–orbit coupling."], "values": {"mean_surface_energy_J_per_m2": 0.76, "work_function_eV": [4.08, 3.89], "mean_tensile_surface_stress_averaged_over_directions_N_per_m": 0.9, "outer_atoms_move_out_from_slab_middle_A": [{"O": 0.0}, {"O": -0.12}]}, "structure": {"cell": {"a": 8.243, "c": 5.227}, "sites": [["La", "3e", 0.4267, 0, 0], ["Ga", "2d", "1/3", "2/3", 0.4699], ["Ga", "3f", 0.7581, 0, 0.5], ["Ta", "1a", 0, 0, 0], ["O", "2d", "1/3", "2/3", 0.8168], ["O", "6g", 0.0773, 0.2198, 0.7622], ["O", "6g", 0.1453, 0.6875, 0.3058]], "relaxed_in": "r²SCAN", "starting_structure": "a calculated one from the Materials Project", "slab": {"atoms": 69, "thickness_A": 12.7, "surface_cell": {"a": 8.24, "b": 9.76, "gamma": 65.0}}}, "ground_state": {"method": "r²SCAN", "program": "dft", "energy_above_hull_meV_per_atom": 71, "magnetic_order": "none"}, "notes_on_the_results": {"notes": ["The cut breaks 11.0 La–O (2.46 to 2.93 Å) and 5.5 Ga–O (1.85 to 1.87 Å) bonds per nm², besides 4.1 Ga–O (2.70 Å) contacts, for the two new faces together.", "Another cut of this face gives 0.78 J/m², as the mean of its two sides.", "The remaining notes are on the crystal's structure and ground state.", "The ground state's Fermi level lies about 0.8 eV above a gap of about 4.3 eV, with 1 electron between them for every 23 atoms.", "Spin–orbit coupling takes the ground state's density of states at the Fermi level from 0.15 to 0.10 per eV per atom."]}, "run_times": {"this_property": ["The learned potential PET-OMat, first guess at the structure, which DFT may not use (23 atoms): 11 s on 4 vCPUs (AMD EPYC).", "The learned potential PET-OMat, screening and relaxations of candidate slabs, 4 runs: from 2.2 min (at most 112 atoms, 1 face) to 11 min (at most 112 atoms, 9 faces) on 16 vCPUs (AMD EPYC), summing to 29 min.", "r²SCAN relaxation in a fixed cell, 6 runs (cell with vacuum): from 2.4 min (46 atoms, 35 k-points, 11 steps) to 11 min (92 atoms, 16 k-points, 10 steps) on 16 vCPUs, summing to 27 min.", "r²SCAN single point, 9 runs: from 65 s (46 atoms, 77 k-points, cell with vacuum) to 7.3 min (92 atoms, 36 k-points, cell with vacuum) on 16 vCPUs, summing to 32 min.", "r²SCAN single point with band energies, 2 runs (cell with vacuum): 99 s (46 atoms, 77 k-points, bands at 29 k-points) and 4.8 min (92 atoms, 36 k-points, bands at 14 k-points) on 16 vCPUs.", "Together these used 25 vCPU-hours.", "These runs were for 6 cuts of its faces together."]}}